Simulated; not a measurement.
{"formula": "PtHg2", "space_group": "P4/mmm", "property": "sound speeds, the Debye temperature, and rough estimates of the thermal conductivity", "method": {"name": "Christoffel's equation for sound, starting from the crystal as relaxed in OFR2", "program": "VASP 6.6.1", "run_in": "OFR2", "by_quantity": ["Debye temperature, longitudinal speed of sound, transverse speed of sound: OFR2, from the elastic constants"], "in_general": "The elastic constants, from strained cells in the ground state's own method, give the speeds and the Debye temperature. Cahill's model gives the conductivity of a glass, and Slack's formula a rough one for the crystal, with no scattering calculated and the anharmonicity guessed from Poisson's ratio. In our test on 51 measured crystals, with r²SCAN's elastic constants, Slack's was typically off by a factor of 2.6, either way. The ground state's own program gives the stresses. Our own scripts fit the elastic constants to them, and apply the published formulas."}, "values": {"longitudinal_sound_speed_of_a_polycrystal_in_km/s": 3.09, "shear_sound_speed_of_a_polycrystal_in_km/s": 1.39, "Debye_mean_of_the_sound_speeds_in_km/s": 1.53, "highest_sound_speed_in_any_direction_in_km/s": 3.77, "lowest_sound_speed_in_any_direction_in_km/s": 0.78, "acoustic_impedance_of_a_polycrystal_in_MRayl": 46.6, "Debye_temperature_from_the_elastic_constants_in_K": 163, "least_lattice_thermal_conductivity_at_300_K_by_Cahill's_model_in_W/(m_K)": 0.41, "lattice_thermal_conductivity_at_300_K_by_Slack's_formula_in_W/(m_K)": null}, "structure": {"cell": {"a": 4.734, "c": 2.933}, "sites": [["Pt", "1a", 0, 0, 0], ["Hg", "2e", 0, 0.5, 0.5]], "relaxed_in": "OFR2", "starting_structure": "a measured one from the Crystallography Open Database"}, "notes_on_the_results": {"notes": ["Sound, from the elastic constants by VASP's OFR2: in a polycrystal 3.09 km/s lengthwise and 1.39 in shear, from a bulk modulus of 105 GPa, a shear modulus of 29.2 GPa and a density of 15.07 g/cm³. Its acoustic impedance is 46.6 MRayl.", "The three waves' speeds in km/s are 3.27, 1.43 and 0.78 along a; 3.77, 1.43 and 1.43 along c. Over all directions they range from 0.78 to 3.77.", "Debye temperature: 163 K, from a mean speed of 1.53 km/s, which is over the single crystal's directions and weights the slowest waves most.", "Cahill's model gives 0.41 W/(m K) at 300 K for the conductivity that its lattice would have as a glass, which is roughly the least that it could have.", "In OFR2 it is a metal, whose electrons carry and scatter heat, so Slack's estimate is left out."]}, "run_times": {"this_calculation": ["The learned potential PET-OMat, finite-difference Hessian to precondition DFT's relaxation, 4 runs (3 atoms): 1 s each on 4 vCPUs (AMD EPYC), summing to 4 s.", "VASP, OFR2 relaxation in a fixed cell for the elastic constants, 4 runs (3 atoms, 6,400 k-points, 1 step): 5.0 to 12 min each on 32 vCPUs, summing to 38 min.", "Together these used 20 vCPU-hours."]}}